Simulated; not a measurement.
{"formula": "Zr5Co2Rh", "space_group": "I4/mcm", "property": "electric field gradients and quadrupole couplings", "method": {"name": "r²SCAN", "program": "dft", "known_error": "In our tests on 74 crystals, 83 quadrupole couplings of various elements lay typically 10% from the measured ones, and within 25% four times in five, though small ones can be far off."}, "notes": ["The gradients are for atoms at rest. Vzz is the tensor's principal value of largest size. A coupling is the size of eQVzz/h, for the isotope's tabulated quadrupole moment Q (Stone, IAEA, INDC(NDS)-0833, 2021). A site's number counts its element's sites in the structure's order.", "The remaining notes are on the crystal's structure and ground state.", "r²SCAN puts the magnetic metals Cr, Fe and Co too low in energy beside many of their compounds, so one that has been made can seem unstable, most of all where that element is among its competing phases."], "caution": "Some of these results are doubtful; see the notes after them.", "structure": {"cell": {"a": 6.628, "c": 13.371}, "sites": [["Zr", "4c", 0, 0, 0], ["Zr", "16l", 0.1676, 0.6676, 0.1448], ["Co", "8h", 0.3694, 0.8694, 0], ["Rh", "4a", 0, 0, 0.25]], "relaxed_in": "r²SCAN", "starting_structure": "a calculated one from the Alexandria database"}, "values": {"sites": {"Zr1": {"Vzz_1e21_V_per_m2": 3.57, "asymmetry": 0.0, "isotope": "91Zr", "quadrupole_coupling_size_MHz": 15.2, "highest_NQR_line_MHz": 4.56}, "Zr2": {"Vzz_1e21_V_per_m2": 4.0, "asymmetry": 0.0, "isotope": "91Zr", "quadrupole_coupling_size_MHz": 17.0, "highest_NQR_line_MHz": 5.11}, "Co": {"Vzz_1e21_V_per_m2": 4.9, "asymmetry": 0.03, "Vzz_axis": "at right angles to c", "isotope": "59Co", "quadrupole_coupling_size_MHz": 49.8, "highest_NQR_line_MHz": 10.7}, "Rh": {"Vzz_1e21_V_per_m2": -2.92, "asymmetry": 0.0}}}, "ground_state": {"method": "r²SCAN", "program": "dft", "energy_above_hull_meV_per_atom": 73, "magnetic_order": "none"}, "notes_on_the_results": {"notes": ["Among the atoms of Co, Vzz lies along 2 different directions.", "By Löwdin's projections, Co's d orbitals hold 7.92 electrons, and dxy + dx²−y² − (dxz + dyz)/2 − dz² is −0.01, with z along the axis of Vzz. These counts move charge from anions to cations, so they compare only between sites with like neighbours, and to about 0.03 electron. A positive imbalance makes Vzz more positive, but uneven p orbitals, which aren't counted, often outweigh it.", "At Zr1, Zr2 and Rh, a coarser mesh of k-points may change the gradient by up to a quarter, or by 0.04 × 10²¹ V/m² where it is small."]}, "run_times": {"this_property": ["r²SCAN single point with electric field gradients, 2 runs (16 atoms): 19 s (800 k-points) and 20 s (392 k-points) on 16 vCPUs.", "r²SCAN single point (16 atoms, 392 k-points): 15 s on 16 vCPUs (AMD EPYC).", "Together these used 14 vCPU-minutes."]}}